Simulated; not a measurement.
{"formula": "SrAgO2", "space_group": "P4/mmm", "property": "relaxed structure and formation energy", "method": {"name": "r²SCAN", "program": "dft", "known_error": "On oxides and halides in our tests, it missed measured formation enthalpies by 0.07 eV per atom and volumes by 1% on average. Its competing phases and elements may have used any of our builds. Put on one zero, their energies agreed within 0.13 meV per atom in nine of ten, but about one magnetic run in fifty ended in another state."}, "notes": ["The hull is built from a list of measured and predicted phases of these elements, in the same method. Most of those were relaxed by a learned potential and then loosely by DFT, which in a few left the potential's cell as it was.", "In our tests the cohesive energies of 22 transition metals missed by 0.4 eV per atom on average, and a compound carries its elements' errors in proportion.", "The states at the Fermi level are averaged over about 0.1 eV.", "The formation energy is relative to fcc Ag, fcc Sr (ferromagnetic in r²SCAN, unlike the real metal; the moments lower that metal by about 8 meV per Sr atom) and O₂ molecules."], "caution": "Some of these results are doubtful; see the notes after them.", "structure": {"cell": {"a": 4.198, "c": 3.363}, "sites": [["Ag", "1a", 0, 0, 0], ["Sr", "1d", 0.5, 0.5, 0.5], ["O", "2f", 0, 0.5, 0]], "relaxed_in": "r²SCAN", "before_relaxation": {"source": "a calculated one from the Alexandria database", "space_group": "Pmma", "cell": {"a": 7.574, "b": 4.59, "c": 3.651}, "sites": [["Ag", "2a", 0, 0, 0], ["Sr", "2f", 0.25, 0.5, 0.4931], ["O", "2b", 0, 0.5, 0], ["O", "2e", 0.25, 0, 0.7422]]}}, "values": {"formation_energy_eV_per_atom": -1.664, "energy_above_hull_meV_per_atom": 0, "cohesive_energy_eV_per_atom": 4.25, "band_gap_eV": 0.0, "states_at_fermi_level_per_eV_per_atom": 0.15, "unenhanced_sommerfeld_coefficient_mJ_per_K2_per_mol_of_atoms": 0.35, "density_g_per_cm3": 6.37, "volume_Å3_per_atom": 14.82, "magnetic_order": "none", "dimensions_of_bonding": 3, "is_polar": false, "nearest_neighbours_Å": {"Ag–O": 2.1, "Sr–O": 2.69}, "neighbours": {"Ag": "4 O at 2.10 Å [AgO₄ square]", "Sr": "8 O at 2.69 Å [SrO₈ cube]", "O": "2 Ag at 2.10 Å (180° apart) and 4 Sr at 2.69 Å"}, "shortest_distances_of_other_pairs_Å": {"Ag–Ag": 3.36, "Sr–Sr": 3.36, "Ag–Sr": 3.41}, "lowest_mixture_of_other_formulas": [{"formula": "Sr2AgO3", "space_group": "Immm", "share_of_atoms": 0.6, "formation_energy_eV_per_atom": -2.111, "structure_is_by_analogy": true}, {"formula": "SrAg3O4", "space_group": "Pm-3n", "share_of_atoms": 0.4, "formation_energy_eV_per_atom": -0.976, "structure_is_from": "OQMD"}], "energy_above_that_mixture_meV_per_atom": -7}, "notes_on_the_results": {"notes": ["DFT reaches this structure both by itself and after a learned potential has taken the relaxation's first steps. No distortion of lower symmetry was looked for, except any that an order of spins or orbitals brings, so the crystal may be unstable against one.", "The crystal's relaxation began in space group Pmma with 8 atoms in the primitive cell, and ended within 0.03 Å of the higher symmetry of space group P4/mmm.", "Through its 4 O, Ag shares edges with 8 Sr, and corners with 4 Ag (Ag–O–Ag 180°). Through its 8 O, Sr shares faces with 2 Sr, edges with 8 Ag and 4 Sr, and corners with 8 Sr.", "Learned potentials relaxed some other structures of this formula and put them higher, and DFT didn't calculate them, so one may still be lower. The nearest is in space group C2/m, and is estimated to lie about 15 meV per atom higher.", "The relaxed crystal is itself among the listed phases, one built by analogy with a form of BaAgO₂.", "No lower state came from starting with parallel or opposed spins.", "By the formula's charges, there are holes on its Ag or its anions, which r²SCAN may spread too far. So the real crystal may have moments or a gap, as most other salts with such holes do in our calculations."]}, "run_times": {"relaxation_and_ground_state": ["The learned potential PET-MAD, first guess at the structure, which DFT may not use (8 atoms): 11 s on 4 vCPUs (AMD EPYC).", "r²SCAN single point, 24 runs: from 2 s (4 atoms, 300 k-points, light settings) to 37 s (8 atoms, 792 k-points) on 4 vCPUs, summing to 4.2 min.", "r²SCAN relaxation, 3 runs: from 11 s (8 atoms, 336 k-points, 7 steps) to 14 s (4 atoms, 3,388 k-points, 4 steps) on 16 vCPUs (Intel Xeon), summing to 36 s.", "r²SCAN relaxation, 3 runs: from 5 s (4 atoms, 686 k-points, 3 steps) to 23 s (8 atoms, 120 k-points, 9 steps) on 4 vCPUs, summing to 39 s.", "r²SCAN single point with band energies (4 atoms, 768 k-points, bands at 326 k-points): 9 s on 4 vCPUs (Intel Xeon).", "Together these used 30 vCPU-minutes."]}}